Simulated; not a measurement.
{"formula": "C3H2F3N", "space_group": "P2_12_12_1", "property": "electric field gradients and quadrupole couplings", "method": {"name": "r²SCAN+rVV10", "program": "dft", "known_error": "In our tests on 74 crystals, 83 quadrupole couplings of various elements lay typically 10% from the measured ones, and within 25% four times in five, though small ones can be far off."}, "notes": ["The gradients are for atoms at rest. Vzz is the tensor's principal value of largest size. A coupling is the size of eQVzz/h, for the isotope's tabulated quadrupole moment Q (Stone, IAEA, INDC(NDS)-0833, 2021). A site's number counts its element's sites in the structure's order.", "Our tests had no ²H, and no ¹⁴N in a molecule. Where water or a CH₃, NH₃ or NH₄ group turns, a measured coupling is an average, and can be far smaller.", "The remaining notes are on the crystal's structure and ground state.", "In a crystal of molecules, the gap in r²SCAN+rVV10 was typically 35 to 45% narrower than by G₀W₀ in our tests."], "values": {"sites": {"C1": {"Vzz_1e21_V_per_m2": 3.86, "asymmetry": 0.53}, "C2": {"Vzz_1e21_V_per_m2": -3.9, "asymmetry": 0.02}, "C3": {"Vzz_1e21_V_per_m2": -7.47, "asymmetry": 0.06}, "H1": {"Vzz_1e21_V_per_m2": 2.62, "asymmetry": 0.07, "isotope": "2H", "quadrupole_coupling_size_MHz": 0.181, "highest_NQR_line_MHz": 0.139}, "H2": {"Vzz_1e21_V_per_m2": 2.46, "asymmetry": 0.08, "isotope": "2H", "quadrupole_coupling_size_MHz": 0.17, "highest_NQR_line_MHz": 0.131}, "N": {"Vzz_1e21_V_per_m2": 1.4, "asymmetry": 0.2, "Vzz_axis": "towards a neighbouring C", "isotope": "14N", "quadrupole_coupling_size_MHz": 0.691, "highest_NQR_line_MHz": 0.553}, "F1": {"Vzz_1e21_V_per_m2": 27.4, "asymmetry": 0.04}, "F2": {"Vzz_1e21_V_per_m2": 27.3, "asymmetry": 0.04}, "F3": {"Vzz_1e21_V_per_m2": 27.3, "asymmetry": 0.04}}}, "structure": {"cell": {"a": 5.443, "b": 8.324, "c": 9.097}, "sites": [["C", "4a", 0.1385, 0.2112, 0.2404], ["C", "4a", 0.1948, 0.6551, 0.6866], ["C", "4a", 0.2265, 0.8883, 0.9959], ["H", "4a", 0.0482, 0.7583, 0.252], ["H", "4a", 0.1453, 0.1125, 0.1609], ["N", "4a", 0.214, 0.1561, 0.3798], ["F", "4a", 0.0396, 0.2035, 0.8255], ["F", "4a", 0.1976, 0.5272, 0.7762], ["F", "4a", 0.2301, 0.3933, 0.0535]], "relaxed_in": "r²SCAN+rVV10", "starting_structure": "a measured one from the Crystallography Open Database"}, "ground_state": {"method": "r²SCAN+rVV10", "program": "dft", "energy_above_hull_meV_per_atom": 383, "magnetic_order": "none"}, "notes_on_the_results": {"notes": ["By Löwdin's projections, N's p orbital along the axis of Vzz holds 1.22 electrons, and the two across it 1.33 each on average. These counts move charge from anions to cations, so they compare only between sites with like neighbours, and to about 0.03 electron. In our tests an imbalance of under 0.2 electron followed the gradient poorly.", "The remaining notes are on the crystal's structure and ground state.", "Its volume ends 9% smaller than in the measured structure from which it began. The calculation leaves out thermal and zero-point expansion."]}, "run_times": {"this_property": ["r²SCAN+rVV10 single point with electric field gradients (36 atoms, 90 k-points): 16 s on 16 vCPUs (AMD EPYC).", "r²SCAN+rVV10 single point (36 atoms, 90 k-points): 23 s on 16 vCPUs (AMD EPYC).", "Together these used 10 vCPU-minutes."]}}